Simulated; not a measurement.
{"formula": "GdHTe", "space_group": "P-6m2", "property": "Mössbauer parameters", "of": {"nucleus": "155Gd"}, "method": {"name": "r²SCAN", "program": "dft", "known_error": "In our tests its isomer shifts missed 17 measured ones by 0.02 mm/s on average, of a range of 0.7."}, "notes": ["The parameters are for atoms at rest. Velocities are for the γ ray of 86.5 keV. The coupling is eQVzz, for the ground level's tabulated quadrupole moment Q of +1270 mb (Stone, IAEA, INDC(NDS)-0833, 2021).", "The isomer shift is against a source in SmPd₃, from the density at the nucleus by a straight line that is fitted to the measured shifts of 17 sites. Thirteen of those sites are in closely related silicides, and none is in an oxide. In our tests on three metals, Vzz was 0.4 to 1.6 times the measured one.", "Spin–orbit coupling is left out, which can move the gradients at and beside Gd and Te. In our tests it moved some heavy elements' by next to nothing, and Bi's in Bi₂Se₃ by over half.", "The gradients are those of the magnetic state, whose order, uneven filling of the orbitals or slight distortion can give a site a gradient or an asymmetry that the structure's symmetry forbids.", "The remaining notes are on the crystal's structure and ground state.", "The gap in r²SCAN is typically 20 to 30% too narrow, by our tests.", "With spin–orbit coupling a gap in r²SCAN is usually too narrow, so it needn't be nearer the real one than the gap without.", "r²SCAN can choose the wrong magnetic order, or give one to a crystal that really has none."], "structure": {"cell": {"a": 4.044, "c": 4.265}, "sites": [["Gd", "1a", 0, 0, 0], ["H", "1c", "1/3", "2/3", 0], ["Te", "1f", "2/3", "1/3", 0.5]], "relaxed_in": "r²SCAN", "starting_structure": "a calculated one, made by putting other elements into a structure from the Materials Project or the Crystallography Open Database and relaxing it with the learned potential PET-OMat"}, "values": {"sites": {"Gd": {"isomer_shift_mm_per_s": 0.64, "quadrupole_coupling_mm_per_s": 2.08, "Vzz_1e21_V_per_m2": 4.73, "asymmetry": 0, "Vzz_axis": "along c"}}}, "ground_state": {"method": "r²SCAN", "program": "dft", "energy_above_hull_meV_per_atom": 0, "magnetic_order": "antiferromagnetic"}, "notes_on_the_results": {"notes": ["No hyperfine field is given, since in our tests at Eu and Gd its contact part was 3 to 8 times the whole measured field."]}, "run_times": {"this_property": ["r²SCAN single point with electric field gradients (6 atoms, 405 k-points, spin-polarised): 12 s on 4 vCPUs (AMD EPYC)."]}}